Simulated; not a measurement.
{"formula": "Ba6ZrO8", "space_group": "Fm-3m", "property": "Seebeck coefficient against doping and temperature", "of": {"carriers": "holes"}, "method": {"name": "Boltzmann equation at a constant relaxation time, on HSE06's bands with spin–orbit coupling, as our own script fitted them to its levels and r²SCAN's", "program": "The DFT code and BoltzTraP2 26.3.1", "known_error": "In our only tests with gaps over 1 eV in r²SCAN, on three oxides and TiCoSb, whose gaps reach 2.2 eV, it fell short of all 14 measured coefficients, typically by a third."}, "notes": ["BoltzTraP2 interpolated the bands from 37 k-points that symmetry leaves distinct, and misses further points near the edges by about 2 meV.", "Each mass is that of one parabolic band with as many holes and the same conductivity or Seebeck coefficient.", "While one sign of carrier conducts, the coefficient depends on how the relaxation time changes with energy, and not on its length. The second set of values has scattering in proportion to the density of states, which in doped crystals missed measurements by more, nearly always falling short, and sometimes had the wrong sign.", "Doping only moves the Fermi level in the static crystal's bands, which is crude at 10²¹ per cm³. Phonon drag and polarons are left out, and whether the crystal can be so doped or so heated isn't calculated.", "The remaining notes are on the crystal's structure and ground state.", "The gap in r²SCAN is typically 20 to 30% too narrow, by our tests."], "caution": "Some of these results are doubtful; see the notes after them.", "structure": {"cell": {"a": 10.775}, "sites": [["Ba", "24d", 0, 0.25, 0.25], ["Zr", "4a", 0, 0, 0], ["O", "8c", 0.25, 0.25, 0.25], ["O", "24e", 0.2005, 0, 0]], "relaxed_in": "r²SCAN", "starting_structure": "a calculated one from the Materials Project"}, "values": {"net_doping_per_cm3": [1e+18, 1e+19, 1e+20, 1e+21], "seebeck_coefficient_microvolt_per_K": {"300 K": [637, 443, 270, 133], "600 K": [774, 576, 380, 194], "900 K": [825, 627, 429, 235]}, "seebeck_coefficient_with_scattering_by_density_of_states_microvolt_per_K": {"300 K": [477, 283, 118, 51], "600 K": [640, 443, 252, 104], "900 K": [726, 528, 332, 154]}, "conductivity_over_relaxation_time_1e18_per_ohm_m_s": {"300 K": [0.017, 0.17, 1.6, 15], "600 K": [0.013, 0.13, 1.3, 12], "900 K": [0.01, 0.1, 1.0, 9.4]}, "fermi_level_below_the_valence_band_top_eV": {"300 K": [-0.1, -0.04, 0.02, 0.11], "600 K": [-0.3, -0.19, -0.06, 0.07], "900 K": [-0.54, -0.36, -0.18, 0.01]}, "conductivity_mass_in_electron_masses": {"300 K": [1.7, 1.7, 1.7, 1.9], "600 K": [2.2, 2.2, 2.2, 2.4], "900 K": [2.8, 2.8, 2.8, 3.0]}, "seebeck_mass_in_electron_masses": {"300 K": [3.1, 3.1, 3.7, 5.2], "600 K": [4.4, 4.4, 4.4, 4.5], "900 K": [4.3, 4.3, 4.3, 4.3]}, "highest_power_factor_over_relaxation_time_1e10_W_per_m_K2_s": {"300 K": 26, "600 K": 45, "900 K": 52}, "doping_at_that_power_factor_per_cm3": {"300 K": 1e+21, "600 K": 1e+21, "900 K": 1e+21}, "seebeck_coefficient_at_that_power_factor_microvolt_per_K": {"300 K": 133, "600 K": 194, "900 K": 235}, "gap_of_these_bands_eV": 3.92}, "ground_state": {"method": "r²SCAN", "program": "dft", "energy_above_hull_meV_per_atom": 57, "magnetic_order": "none"}, "notes_on_the_results": {"notes": ["The bands are r²SCAN's, corrected by a fit to HSE06's own levels at 33 k-points. Near the edges the fit misses a point that is left out of it by about 4 meV, on average.", "The bands have a gap of 3.92 eV, against a gap of 2.95 eV in r²SCAN with spin–orbit coupling.", "Within 0.3 eV of their top, the valence bands have maxima at Γ (one valley), at Γ (one valley, shared by 2 bands, 0.06 eV lower), at X (3 valleys, 0.08 eV lower), at X (3 valleys, 0.17 eV lower) and further off at other points. Valleys with a barrier of under 15 meV between them count as one.", "The highest power factor is sought among the dopings of 10¹⁷ to 10²¹ per cm³ that give the coefficient the carriers' own sign, and leave the Fermi level within 0.5 eV of the gap. At 300, 600 and 900 K it is still rising at one of those limits."]}, "run_times": {"this_property": ["r²SCAN+SOC single point with band energies, 2 runs (15 atoms, 3×3×3 k-mesh): 7 s (bands at 10 k-points) and 27 s (bands at 49 k-points) on 16 vCPUs (AMD EPYC).", "r²SCAN+SOC single point with band energies, 2 runs (15 atoms, 3×3×3 k-mesh): 14 s (bands at 2 k-points) and 18 s (bands at 3 k-points) on 4 vCPUs (AMD EPYC).", "Gaussian-process model of a hybrid's correction to the bands, 3 runs: 1 to 2 s each on 4 vCPUs (AMD EPYC), summing to 4 s.", "HSE06+SOC single point with band energies, 2 runs (15 atoms, 16 k-points, light settings): 86 s (bands at 12 k-points) and 93 s (bands at 18 k-points) on 16 vCPUs (AMD EPYC).", "BoltzTraP2, band interpolation and Boltzmann transport (15 atoms, 17 bands, 37 irreducible k-points): 5 s on 4 vCPUs (AMD EPYC).", "BoltzTraP2, band interpolation and search for valleys (15 atoms, 17 bands, 37 irreducible k-points): 2 s on 4 vCPUs (AMD EPYC).", "Together these used 60 vCPU-minutes."]}}